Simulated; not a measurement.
{"material": "amorphous Si₆₃Li₂₅Na₁₂ oxide", "nominal_atomic_percent": {"Li": 10.22, "Na": 4.91, "O": 59.1, "Si": 25.77}, "how_its_cells_were_made": "The learned potential PET-MAD-S 1.6 cooled 6 melts of about 100 atoms (starting temperature 3900 to 4300 K) at 110 to 120 K/ps, with its pressure corrected to DFT's, to 45% of their starting temperature, and then to 300 K in a few ps. VASP, in r²SCAN+rVV10 without spin, then relaxed each glass's atoms and volume at 0 K. Springs kept the hot anions from pairing. So fast a quench leaves more disorder than a real glass has, and the composition may really crystallise or unmix.", "cell": "Number 4 of 6. One cell's values scatter about the glass's.", "atoms_in_the_cell": {"Li": 10, "Na": 4, "O": 59, "Si": 26}, "structure": {"method": "A learned potential's quench, last relaxed in r²SCAN+rVV10 by our DFT code.", "cubic_cell_side_angstrom": 10.981, "positions_angstrom": {"Li": [[5.95, 5.89, 3.88], [8.21, 5.96, 5.52], [1.65, 0.42, 5.22], [4.28, 1.53, 7.07], [0.06, 7.44, 0.81], [10.26, 6.13, 3.42], [2.04, 0.38, 7.97], [8.02, 8.93, 5.4], [2.06, 5.25, 8.1], [0.3, 4.92, 5.37]], "Na": [[10.48, 7.24, 8.96], [4.26, 2.87, 4.53], [2.86, 5.89, 4.85], [5.64, 9.53, 6.68]], "O": [[1.32, 9.78, 3.23], [0.69, 5.38, 9.26], [1.02, 4.98, 0.97], [3.06, 9.36, 9.19], [6.35, 9.06, 4.59], [7.34, 0.61, 8.96], [2.71, 1.91, 5.95], [1.0, 2.59, 7.89], [0.94, 5.24, 3.66], [8.1, 1.88, 6.83], [0.95, 8.14, 10.39], [5.16, 6.17, 10.27], [2.99, 4.04, 2.54], [1.87, 4.51, 6.37], [3.36, 0.03, 0.16], [7.97, 6.67, 9.3], [9.26, 3.02, 3.8], [7.63, 8.91, 2.34], [9.99, 9.99, 1.71], [5.66, 3.1, 6.95], [10.71, 0.75, 3.63], [9.09, 10.43, 7.34], [9.8, 1.46, 8.84], [7.61, 5.05, 3.82], [0.12, 7.56, 2.59], [2.88, 7.64, 3.0], [10.93, 8.35, 7.19], [2.76, 2.52, 0.46], [5.52, 10.07, 9.99], [0.71, 10.87, 6.69], [6.92, 5.4, 7.16], [4.99, 6.51, 1.95], [9.99, 9.19, 5.2], [5.62, 7.46, 8.14], [6.48, 0.22, 2.86], [6.35, 1.18, 0.38], [4.4, 5.14, 7.91], [5.73, 0.68, 6.15], [4.98, 9.12, 2.27], [7.2, 2.78, 2.24], [3.84, 0.72, 8.59], [3.0, 6.91, 9.04], [9.02, 7.77, 0.48], [0.31, 2.73, 5.31], [3.41, 8.0, 0.43], [10.04, 6.38, 5.37], [7.2, 5.74, 0.74], [9.66, 5.39, 10.94], [10.94, 3.13, 10.41], [7.99, 10.11, 0.01], [1.25, 0.97, 9.83], [1.1, 0.58, 1.4], [7.92, 7.76, 6.81], [1.28, 7.79, 4.98], [4.96, 5.11, 5.28], [0.62, 2.91, 2.61], [6.79, 2.67, 4.71], [4.97, 4.12, 0.8], [4.68, 2.04, 2.28]], "Si": [[8.39, 6.37, 10.85], [10.47, 9.88, 6.68], [4.0, 10.6, 9.68], [5.47, 4.7, 6.73], [0.15, 4.73, 10.57], [1.57, 2.94, 6.39], [7.72, 3.47, 3.64], [6.33, 9.58, 3.11], [0.24, 2.1, 9.21], [3.84, 3.17, 1.46], [8.67, 9.22, 1.17], [0.24, 10.72, 2.46], [2.11, 1.03, 0.24], [5.59, 5.61, 0.71], [6.8, 0.0, 10.35], [10.71, 2.37, 3.84], [4.05, 7.88, 1.89], [2.47, 8.12, 10.06], [1.36, 8.14, 3.37], [6.61, 1.97, 6.16], [1.36, 4.35, 2.44], [4.53, 6.46, 8.84], [6.22, 1.52, 1.96], [8.6, 0.86, 7.99], [7.16, 6.89, 7.86], [10.76, 7.75, 5.65]]}}, "density": {"method": "The volume that VASP's r²SCAN+rVV10 gave after the learned potential's quench.", "known_error": "It was 4% from the measured density (root mean square) in 45 oxide glasses and dense films.", "g_per_cm3": 2.3}, "thermal_conductivity": {"method": "Calculated by the harmonic theory of Allen and Feldman, in r²SCAN+rVV10 without spin, by our plane-wave PAW DFT code. That relaxed the cell's atoms again at its volume, to 0.003 eV/Å, and found its force constants by perturbation theory, at 500 eV and Γ. They were interpolated to 4×4×4 wavevectors, with the long-ranged forces of the Born charges. A mode's diffusivity sums its couplings to the others by the heat flux, and we gave that sum's delta function a Gaussian's standard deviation of 1.4 meV, which is four spacings of the lower half of the modes. The modes have Bose–Einstein statistics, and the structure is frozen at every temperature. Anharmonicity, the long free paths of sound waves, any electrons' heat and a film's interfaces are left out.", "known_error": "It usually reads low, and it failed its check on films. For about 55 bulk oxide glasses at room temperature, it gave a median 0.8 of the measured value, and 0.65 to 1.1 for eight in ten. About a quarter of those were measured as diffusivities, which we multiplied by our own heat capacities. For 19 oxide and nitride films the median was 0.8 too, but that range was 0.5 to 1.6, and it predicted the changes between one laboratory's films no better than assuming none. In–Zn and In–Ga–Zn oxides read 0.45 to 0.75, and no oxide of Hf or Zr could be checked. Other temperatures are nearly unchecked, and the cold values can be much lower still, as Si₃N₄'s was at 100 K.", "cautions": ["Some of these results are doubtful; see the notes after them."], "at_300_k_w_per_m_k": 1.03, "along_x_y_and_z_at_300_k_w_per_m_k": [1.2, 0.938, 0.955], "by_temperature_w_per_m_k": {"100 K": 0.535, "150 K": 0.732, "200 K": 0.866, "250 K": 0.96, "300 K": 1.03, "400 K": 1.12, "500 K": 1.18, "600 K": 1.22}, "notes_on_the_results": {"cautions": ["In this cell, some interpolated modes away from Γ are imaginary, and are left out."]}}, "dielectric_response": {"method": "Perturbation theory in r²SCAN+rVV10 by our DFT code, on a shifted 2×2×2 mesh, with the ions' part from the harmonic modes at Γ. One soft mode can dominate that part in a cell.", "known_error": "These weren't themselves checked against measurements. In 356 oxide cells both constants were a median 2% above those of a method in VASP, whose static constant erred by about 25% against measured oxides. That one was 1.6 to 1.8 times too high for five of nine films with much La or Zr, and only 0.4 to 0.6 of the four highest measured constants, those of Nb₂O₅, SrTa₂O₆, LaLuO₃ and a bismuth borate.", "electronic_dielectric_constant": 2.25, "static_dielectric_constant": 13.6, "mean_born_charges_e": {"Li": 1.02, "Na": 1.08, "O": -1.63, "Si": 3.14}}, "run_times": ["r²SCAN+rVV10 relaxation, perturbation theory with a field and Allen–Feldman sums in our DFT code (99 atoms): 473 s on 16 vCPUs (AMD EPYC)."]}